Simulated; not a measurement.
{"formula": "MgIn2Te4", "space_group": "I-4", "property": "Pockels effect", "method": {"name": "r²SCAN perturbation theory for χ⁽²⁾, the Raman tensors and the Born charges, and r²SCAN+rVV10 finite displacements for the vibrations at Γ, in a clamped cell at 0 K and at low optical frequency", "program": "The DFT code, with our own scripts for combining those by Veithen, Gonze and Ghosez's formula", "known_error": "In our tests on ten bulk crystals with gaps over 1.5 eV in r²SCAN, a main entry was typically 16% from the measured one and 0.6 to 1.3 times it, but three or four times off against films of AlN and GaN, and other entries were rougher."}, "notes": ["r is in Voigt's notation, with x, y and z along a, b and c. Symmetry gives the entries that aren't listed, and all change sign in the inverted crystal.", "Each largest value is over all polarisations of the light and directions of the field. The field's sense, which isn't given, is the one that makes r positive, and its parts' signs follow that.", "A field E changes the refractive index n by −n³rE/2.", "The values leave out spin–orbit coupling.", "The remaining notes are on the crystal's structure and ground state.", "The gap in r²SCAN+rVV10 is typically 20 to 30% too narrow, by our tests.", "With spin–orbit coupling a gap in r²SCAN+rVV10 is usually too narrow, so it needn't be nearer the real one than the gap without."], "structure": {"cell": {"a": 6.28, "c": 12.486}, "sites": [["Mg", "2a", 0, 0, 0], ["In", "2b", 0, 0, 0.5], ["In", "2c", 0, 0.5, 0.25], ["Te", "8g", 0.2273, 0.273, 0.6359]], "relaxed_in": "r²SCAN+rVV10", "starting_structure": "a calculated one from the Materials Project"}, "values": {"largest_r_pm_per_V": 6.59, "largest_n3r_pm_per_V": 136, "largest_n3r_over_the_permittivity_along_the_field_pm_per_V": 13.2, "of_the_largest_r": {"light_polarised": "at θ = 57° from z and φ = −40° from x", "field": "at θ = 51° from z and φ = −39° from x", "electrons_part_pm_per_V": 5.74, "ions_part_pm_per_V": 0.85, "clamped_permittivity_along_the_field": 10.4, "vibrations_that_give_most": [{"frequency_cm-1": 151, "part_pm_per_V": -0.55, "kinetic_energy": "55% on Te and 45% on In"}, {"frequency_cm-1": 65, "part_pm_per_V": 0.5, "kinetic_energy": "65% on Te and 26% on In"}, {"frequency_cm-1": 75, "part_pm_per_V": 0.46, "kinetic_energy": "59% on Te and 41% on In"}]}, "r_pm_per_V": {"r63": -5.86, "r41": -5.46, "r51": 1.09, "r13": 1.08}, "electrons_parts_pm_per_V": {"r63": -4.99, "r41": -4.87, "r51": 0.82, "r13": 0.84}, "ions_parts_pm_per_V": {"r63": -0.87, "r41": -0.59, "r51": 0.27, "r13": 0.24}, "refractive_indices_for_light_polarised": {"across c": 2.734, "along c": 2.765}}, "ground_state": {"method": "r²SCAN+rVV10", "program": "dft", "energy_above_hull_meV_per_atom": 0, "magnetic_order": "none"}, "notes_on_the_results": {"notes": ["The electrons' response keeps r²SCAN's own gap, which is about 1.7 eV on its k-mesh, though a mesh can miss the band edges. The cell is clamped, as above its acoustic resonances, so the part that a piezoelectric strain adds is left out.", "The product n³r is largest for about the same light and field as r.", "The ratio of n³r to the clamped permittivity along the field is largest for about the same light and field as r."]}, "run_times": {"this_property": ["r²SCAN DFPT Raman tensors and χ⁽²⁾ with their ground state (7 atoms, 4×4×4 k-mesh, 6×6×6 k-mesh for the density and further k-points of its own for the field's response): 5.9 min on 16 vCPUs (AMD EPYC).", "r²SCAN+rVV10 finite-difference Γ-point phonons with their ground state (7 atoms, 75 k-points): 4.1 min on 4 vCPUs (Intel Xeon).", "r²SCAN DFPT permittivity and Born charges with their ground state (7 atoms, 75 k-points, 7×7×7 k-mesh for the density and further k-points of its own for the field's response): 1.9 min on 4 vCPUs (AMD EPYC 9R45).", "Together these used 2.0 vCPU-hours."]}}